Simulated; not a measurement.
{"material": "amorphous MgSiO₃ on monolayer WSe₂", "family": "amorphous insulators on monolayer channels", "design": {"channel": "WSe2", "host": "Mg", "guest": "Si", "share": 0.5, "nitrogen": 0}, "what": "one periodic stack of amorphous MgSiO₃ and monolayer WSe₂, with two interfaces", "formula": "Mg29W12H8O91Se24Si29", "method": "A stack is periodic, with one perfect trigonal prismatic sheet of 12 formula units between the two faces of a film of the insulator. The film was melted and quenched alone by the learned potential PET-MAD, with every mass set to 25 u, and four hydrogens on each face, which extra anions balance (two H₂O in an oxide). Restraints kept it within 21 Å, the anions apart, and each hydrogen on an anion near its face. That potential, with D3's dispersion, laid the sheet on the film and set the stack's height. Then r²SCAN+rVV10 relaxed its atoms for up to about eight steps at Γ, and r²SCAN at one other k-point lined up the sheet and the film's middle by the potentials at their atoms. The insulator's edges are medians over 6 cells of the glass alone, which PET-MAD quenched and r²SCAN relaxed. They are from PBE0 with 1/ε∞ of exact exchange, in one snapshot of PET-MAD's zero-point and 300 K vibrations. The sheet is cut from the 2H crystal, as r²SCAN+rVV10 relaxes that. Its edges are the free sheet's in HSE06, each moved as spin–orbit coupling moves r²SCAN's. The code is our DFT code, but for the crystal, the spin–orbit shifts and the glass's ε∞, which are VASP's.", "check_against_measurements": {"summary": "This method failed its check, against 20 barriers for holes by photoemission on MoS₂ and WS₂ of one or more layers. A change of insulator was 1.31 eV off (root mean square), where 0.5 was allowed and predicting no change gives 1.28. The values were 1.0 eV off, and the worst, one each of TiO₂ and ZnO, 2.5 eV. Three changes of channel on silica were 0.95 eV off, against 0.57. Six conduction edges by internal photoemission were from 0.4 eV too low to 1.4 eV too high. These figures are from before hydrogen was tethered to the anions in the melt. The channel's gap, which the barrier for electrons subtracts, is unchecked, as are the density, the permittivity and the bonds.", "properties": {}}, "caveats": ["The barriers rest on the dipoles of the film's faces, which the potential and the assumed amount of hydrogen set, and the standard errors leave that out. The potential feels no long-range field, and nothing keeps a film unpolarised. So a stack's barriers are for the film's middle, between faces whose own can differ by 2 eV. An insulator that is grown on a sheet may meet it quite differently, and its screening of the sheet's gap isn't included.", "A stack has a gap if r²SCAN gives it over 0.3 eV at its one k-point. The others are averaged in, and the mean is unsound if they are the majority.", "By our own rule, a cell is partly crystallised if its cations' strongest Bragg peak is over half a perfect crystal's. Glassy ones have 0.15 to 0.4 of it, and some lie between.", "The hybrid's gaps of these glasses can miss those of real films by about 2 eV either way. Silica's is 9.9 eV against a measured 8.9 (Afanas'ev and Stesmans, 2000).", "The quick quench leaves defects in some films, such as molecules of water, or silicon with under four anions."], "against_photoemission": "This very pair wasn't compared. In the check's SiO₂ on multilayer WSe₂, the insulator's conduction edge over the channel's valence edge is 0.41 eV below one group's measured value. This design may miss by another amount.", "this_stack": {"electron_barrier_ev": 2.32, "hole_barrier_ev": 3.778, "r2scan_gap_at_one_k_point_ev": 2.164}, "mean_of_all_stacks": {"electron_barrier_ev": 2.316, "hole_barrier_ev": 3.781, "percent_with_a_gap": 100.0}, "partly_crystallised": false, "strongest_bragg_peak_of_the_cations": 0.149, "closest_pair_across_without_hydrogen": {"atoms": "Se–O", "angstrom": 2.88}, "hydrogens_on_no_anion": 0, "oxygens_with_two_or_more_hydrogens": 0, "silicons_with_under_four_anions": 0, "quench_ps": 14.1, "structure_from_learned_potential": {"lattice_angstrom": [[11.424, 0.0, 0.0], [-5.712, 9.894, 0.0], [0.0, 0.0, 25.569]], "sites_fractional": [["W", 0.1566, 0.6776, 0.0655], ["Se", 0.8235, 0.3441, 0.0002], ["Se", 0.8229, 0.3443, 0.1308], ["W", 0.3235, 0.0112, 0.0647], ["Se", 0.9891, 0.6776, 0.0009], ["Se", 0.9903, 0.6774, 0.1294], ["W", 0.1545, 0.1765, 0.0642], ["Se", 0.8221, 0.8442, 0.001], ["Se", 0.8239, 0.8448, 0.1305], ["W", 0.3226, 0.5107, 0.0659], ["Se", 0.9877, 0.1777, 0.9997], ["Se", 0.9903, 0.1774, 0.1307], ["W", 0.4902, 0.8441, 0.0663], ["Se", 0.1566, 0.5105, 0.0019], ["Se", 0.1558, 0.5116, 0.1307], ["W", 0.4889, 0.3428, 0.0649], ["Se", 0.156, 0.0109, 0.9992], ["Se", 0.1566, 0.011, 0.13], ["W", 0.6554, 0.6771, 0.0661], ["Se", 0.3228, 0.3449, 0.9999], ["Se", 0.3204, 0.3414, 0.1288], ["W", 0.8228, 0.0117, 0.0657], ["Se", 0.4893, 0.6774, 0.001], ["Se", 0.489, 0.6766, 0.1313], ["W", 0.6566, 0.1774, 0.0655], ["Se", 0.3242, 0.8432, 0.0011], ["Se", 0.3224, 0.8451, 0.1305], ["W", 0.8227, 0.51, 0.0653], ["Se", 0.4908, 0.1772, 0.9998], ["Se", 0.4888, 0.1768, 0.1302], ["W", 0.99, 0.8447, 0.0652], ["Se", 0.656, 0.5105, 0.0007], ["Se", 0.6556, 0.5096, 0.1303], ["W", 0.9891, 0.3437, 0.0659], ["Se", 0.6557, 0.0101, 0.0006], ["Se", 0.6568, 0.0115, 0.131], ["O", 0.8006, 0.1281, 0.7279], ["Si", 0.6876, 0.6314, 0.7274], ["O", 0.2082, 0.9073, 0.4379], ["Mg", 0.21, 0.6013, 0.2702], ["O", 0.2631, 0.7968, 0.2662], ["O", 0.4504, 0.3302, 0.5515], ["O", 0.5629, 0.0153, 0.5528], ["O", 0.8085, 0.1225, 0.527], ["O", 0.8953, 0.2611, 0.2887], ["O", 0.8169, 0.9744, 0.8023], ["Mg", 0.7565, 0.5563, 0.5972], ["Mg", 0.7351, 0.2501, 0.5519], ["O", 0.9015, 0.7177, 0.4535], ["Si", 0.7312, 0.0537, 0.7835], ["Mg", 0.5959, 0.2957, 0.71], ["O", 0.3942, 0.6508, 0.7414], ["Si", 0.8803, 0.5349, 0.7063], ["Si", 0.1343, 0.7981, 0.6785], ["Mg", 0.3411, 0.284, 0.712], ["O", 0.3607, 0.8905, 0.3623], ["O", 0.363, 0.1606, 0.4049], ["Mg", 0.4207, 0.9996, 0.7376], ["O", 0.1796, 0.1909, 0.6646], ["O", 0.1977, 0.991, 0.3092], ["Si", 0.9247, 0.4118, 0.3092], ["O", 0.7812, 0.2055, 0.633], ["Mg", 0.6166, 0.3422, 0.3632], ["O", 0.6916, 0.763, 0.7059], ["Mg", 0.8713, 0.852, 0.2629], ["O", 0.713, 0.7069, 0.5935], ["Mg", 0.2555, 0.7082, 0.7536], ["O", 0.4274, 0.8424, 0.8746], ["O", 0.2832, 0.8285, 0.6938], ["Si", 0.0973, 0.5238, 0.8676], ["O", 0.3437, 0.4254, 0.4233], ["O", 0.5907, 0.3508, 0.8348], ["Mg", 0.763, 0.346, 0.8178], ["Si", 0.3144, 0.552, 0.5787], ["O", 0.6621, 0.8513, 0.5234], ["O", 0.5774, 0.122, 0.696], ["Si", 0.061, 0.0328, 0.6825], ["O", 0.6601, 0.3488, 0.5956], ["Si", 0.1624, 0.7167, 0.5706], ["O", 0.2882, 0.4786, 0.5234], ["O", 0.3117, 0.2092, 0.8506], ["O", 0.1815, 0.4254, 0.247], ["O", 0.7115, 0.678, 0.8868], ["Mg", 0.2411, 0.3449, 0.8372], ["Si", 0.149, 0.2929, 0.627], ["Mg", 0.0645, 0.2485, 0.2826], ["O", 0.028, 0.6703, 0.7201], ["O", 0.3084, 0.8753, 0.7926], ["O", 0.4052, 0.7142, 0.3059], ["Mg", 0.278, 0.2972, 0.524], ["Si", 0.4929, 0.5046, 0.3985], ["O", 0.4703, 0.2601, 0.3102], ["O", 0.2313, 0.9023, 0.8884], ["O", 0.5311, 0.9955, 0.2882], ["O", 0.4279, 0.1959, 0.7592], ["O", 0.6236, 0.0124, 0.4547], ["O", 0.4608, 0.0893, 0.8465], ["Si", 0.4032, 0.5231, 0.7641], ["O", 0.9108, 0.4679, 0.6565], ["Si", 0.4174, 0.0095, 0.5518], ["O", 0.0825, 0.7358, 0.6206], ["Si", 0.6063, 0.6996, 0.5496], ["Mg", 0.6947, 0.1632, 0.3126], ["O", 0.8282, 0.2387, 0.4191], ["O", 0.5957, 0.1624, 0.3803], ["O", 0.288, 0.4406, 0.6253], ["O", 0.0981, 0.7304, 0.3693], ["Mg", 0.0854, 0.772, 0.2931], ["O", 0.3993, 0.0675, 0.4974], ["O", 0.2118, 0.6111, 0.5873], ["O", 0.6817, 0.7911, 0.268], ["O", 0.7709, 0.3762, 0.3216], ["O", 0.9589, 0.7595, 0.2332], ["O", 0.134, 0.4095, 0.8847], ["O", 0.4323, 0.5228, 0.8266], ["Si", 0.387, 0.337, 0.3019], ["O", 0.4822, 0.4851, 0.3332], ["Mg", 0.2222, 0.2224, 0.4022], ["O", 0.1124, 0.2353, 0.5689], ["O", 0.4735, 0.3111, 0.6599], ["Si", 0.398, 0.8534, 0.3024], ["Si", 0.9249, 0.3479, 0.6277], ["O", 0.7451, 0.6488, 0.7862], ["Si", 0.2345, 0.7924, 0.4029], ["O", 0.9399, 0.9851, 0.6447], ["Si", 0.4448, 0.2144, 0.8239], ["O", 0.5927, 0.5976, 0.5045], ["Mg", 0.2569, 0.5282, 0.4535], ["Mg", 0.5533, 0.6901, 0.3224], ["Mg", 0.6059, 0.4045, 0.4971], ["O", 0.3968, 0.3821, 0.2402], ["O", 0.4238, 0.1092, 0.5981], ["O", 0.0019, 0.0525, 0.2786], ["O", 0.5273, 0.5102, 0.7326], ["O", 0.2361, 0.2741, 0.3242], ["Mg", 0.8177, 0.8016, 0.834], ["O", 0.273, 0.3752, 0.7564], ["Mg", 0.7165, 0.6751, 0.4465], ["O", 0.2075, 0.6049, 0.819], ["O", 0.0497, 0.1925, 0.8297], ["Mg", 0.603, 0.5285, 0.8409], ["O", 0.2659, 0.6947, 0.4361], ["O", 0.7835, 0.4157, 0.746], ["Si", 0.9612, 0.3884, 0.422], ["O", 0.1285, 0.9359, 0.6859], ["O", 0.7734, 0.5862, 0.6853], ["Si", 0.6968, 0.0938, 0.6778], ["O", 0.2131, 0.1409, 0.479], ["O", 0.0408, 0.0565, 0.7437], ["O", 0.9446, 0.837, 0.3307], ["Si", 0.3546, 0.9251, 0.8515], ["Mg", 0.7571, 0.8619, 0.6392], ["O", 0.0385, 0.323, 0.6547], ["Si", 0.9865, 0.05, 0.8016], ["O", 0.9431, 0.4365, 0.8474], ["O", 0.7939, 0.5352, 0.5249], ["O", 0.2966, 0.8592, 0.5611], ["Si", 0.2934, 0.069, 0.4557], ["Si", 0.4963, 0.2746, 0.6011], ["Mg", 0.9934, 0.2671, 0.5224], ["Mg", 0.3819, 0.075, 0.341], ["O", 0.0171, 0.5452, 0.2754], ["Mg", 0.9459, 0.2634, 0.8616], ["O", 0.5815, 0.6693, 0.3979], ["Si", 0.0656, 0.0008, 0.3249], ["Mg", 0.1722, 0.0285, 0.8798], ["O", 0.0174, 0.434, 0.3633], ["O", 0.0062, 0.9455, 0.8388], ["O", 0.4708, 0.6711, 0.5824], ["O", 0.061, 0.6744, 0.522], ["Si", 0.9229, 0.607, 0.4868], ["O", 0.5984, 0.4561, 0.4199], ["Mg", 0.0235, 0.8419, 0.4012], ["O", 0.5773, 0.9442, 0.7706], ["O", 0.9375, 0.3743, 0.5665], ["O", 0.6578, 0.2592, 0.4819], ["O", 0.0696, 0.3722, 0.4573], ["O", 0.1212, 0.6394, 0.909], ["O", 0.7662, 0.1712, 0.8266], ["Si", 0.6681, 0.1672, 0.4353], ["O", 0.9236, 0.4953, 0.448], ["Si", 0.6665, 0.9936, 0.5135], ["Mg", 0.5535, 0.8127, 0.7161], ["O", 0.6417, 0.9415, 0.6579], ["O", 0.0683, 0.046, 0.3853], ["H", 0.4666, 0.3771, 0.2212], ["H", 0.2615, 0.4261, 0.2346], ["H", 0.646, 0.8405, 0.2501], ["H", 0.909, 0.6643, 0.2262], ["H", 0.296, 0.6577, 0.8359], ["H", 0.1527, 0.735, 0.8995], ["H", 0.6999, 0.6931, 0.9228], ["H", 0.4199, 0.83, 0.912]]}, "structure_after_r2scan": {"lattice_angstrom": [[11.424, 0.0, 0.0], [-5.712, 9.894, 0.0], [0.0, 0.0, 25.569]], "sites_fractional": [["W", 0.0692, 0.6372, 0.0676], ["Se", 0.7359, 0.302, 0.0011], ["Se", 0.7357, 0.3056, 0.1321], ["W", 0.2373, 0.972, 0.0678], ["Se", 0.9054, 0.6375, 0.0003], ["Se", 0.8997, 0.6351, 0.1307], ["W", 0.0693, 0.1379, 0.0661], ["Se", 0.736, 0.8062, 0.0024], ["Se", 0.7378, 0.8045, 0.1316], ["W", 0.2351, 0.4703, 0.0676], ["Se", 0.9021, 0.1386, 0.0012], ["Se", 0.9039, 0.138, 0.1326], ["W", 0.4028, 0.8041, 0.0687], ["Se", 0.0684, 0.4703, 0.0031], ["Se", 0.0688, 0.4705, 0.1335], ["W", 0.4017, 0.3033, 0.0665], ["Se", 0.0723, 0.9722, 0.0008], ["Se", 0.0681, 0.9708, 0.1318], ["W", 0.5685, 0.6379, 0.0667], ["Se", 0.2361, 0.3054, 0.0011], ["Se", 0.2347, 0.3022, 0.1319], ["W", 0.7361, 0.9724, 0.0673], ["Se", 0.4011, 0.6381, 0.0021], ["Se", 0.4027, 0.6362, 0.1333], ["W", 0.5688, 0.1374, 0.0672], ["Se", 0.2378, 0.8052, 0.0041], ["Se", 0.2348, 0.8044, 0.1339], ["W", 0.7365, 0.4703, 0.065], ["Se", 0.4027, 0.137, 0.0015], ["Se", 0.4031, 0.1388, 0.133], ["W", 0.9038, 0.8036, 0.0659], ["Se", 0.5678, 0.4708, 0.0008], ["Se", 0.5715, 0.4713, 0.1302], ["W", 0.9025, 0.3041, 0.0675], ["Se", 0.5676, 0.9697, 0.0025], ["Se", 0.5703, 0.9722, 0.1335], ["O", 0.8177, 0.1338, 0.7268], ["Si", 0.7011, 0.6359, 0.7261], ["O", 0.2299, 0.9182, 0.4373], ["Mg", 0.2354, 0.6142, 0.2713], ["O", 0.2936, 0.8115, 0.2663], ["O", 0.4707, 0.3393, 0.5514], ["O", 0.5812, 0.0234, 0.5515], ["O", 0.8275, 0.1321, 0.526], ["O", 0.9206, 0.2752, 0.2868], ["O", 0.8326, 0.9805, 0.8012], ["Mg", 0.7702, 0.5642, 0.5951], ["Mg", 0.7562, 0.2619, 0.5509], ["O", 0.923, 0.725, 0.4525], ["Si", 0.7472, 0.0599, 0.7823], ["Mg", 0.6137, 0.3032, 0.7093], ["O", 0.41, 0.657, 0.7422], ["Si", 0.8961, 0.5425, 0.7059], ["Si", 0.1531, 0.8063, 0.6793], ["Mg", 0.3595, 0.291, 0.713], ["O", 0.3867, 0.9034, 0.3626], ["O", 0.3832, 0.1729, 0.4053], ["Mg", 0.4411, 0.0067, 0.7394], ["O", 0.1982, 0.1991, 0.6647], ["O", 0.2235, 0.0045, 0.3094], ["Si", 0.9499, 0.4256, 0.3076], ["O", 0.7996, 0.2137, 0.6324], ["Mg", 0.6417, 0.3573, 0.3606], ["O", 0.7036, 0.7667, 0.7043], ["Mg", 0.9001, 0.8631, 0.2608], ["O", 0.7313, 0.7168, 0.5919], ["Mg", 0.2737, 0.7161, 0.7564], ["O", 0.4411, 0.8484, 0.8756], ["O", 0.3004, 0.8329, 0.6955], ["Si", 0.1124, 0.5305, 0.8696], ["O", 0.3665, 0.4387, 0.4217], ["O", 0.6081, 0.358, 0.8359], ["Mg", 0.7797, 0.3542, 0.8178], ["Si", 0.3327, 0.5604, 0.5783], ["O", 0.6787, 0.8597, 0.5213], ["O", 0.5952, 0.1298, 0.696], ["Si", 0.0807, 0.0409, 0.6825], ["O", 0.6797, 0.357, 0.5963], ["Si", 0.1811, 0.7254, 0.5707], ["O", 0.3052, 0.4855, 0.5233], ["O", 0.3288, 0.2166, 0.8509], ["O", 0.2039, 0.4396, 0.2456], ["O", 0.7334, 0.6825, 0.8863], ["Mg", 0.2575, 0.3519, 0.8381], ["Si", 0.1679, 0.3013, 0.6273], ["Mg", 0.0879, 0.2603, 0.2812], ["O", 0.041, 0.6806, 0.7201], ["O", 0.3238, 0.8839, 0.7943], ["O", 0.4285, 0.7228, 0.3078], ["Mg", 0.2969, 0.3049, 0.5248], ["Si", 0.515, 0.516, 0.3965], ["O", 0.4919, 0.271, 0.3091], ["O", 0.2477, 0.9135, 0.8904], ["O", 0.5627, 0.0037, 0.2892], ["O", 0.447, 0.2039, 0.7603], ["O", 0.6433, 0.0235, 0.453], ["O", 0.4791, 0.0971, 0.8479], ["Si", 0.4185, 0.5289, 0.7646], ["O", 0.9321, 0.4757, 0.6575], ["Si", 0.4361, 0.018, 0.5511], ["O", 0.1029, 0.7452, 0.6211], ["Si", 0.6241, 0.709, 0.5481], ["Mg", 0.7215, 0.1759, 0.312], ["O", 0.8481, 0.2484, 0.4167], ["O", 0.6157, 0.1756, 0.379], ["O", 0.3065, 0.4496, 0.6253], ["O", 0.1245, 0.7412, 0.3684], ["Mg", 0.1177, 0.7906, 0.2924], ["O", 0.4189, 0.0784, 0.4972], ["O", 0.2313, 0.6204, 0.5877], ["O", 0.7089, 0.7997, 0.2658], ["O", 0.7961, 0.3892, 0.3204], ["O", 0.9982, 0.7804, 0.2303], ["O", 0.1479, 0.415, 0.8863], ["O", 0.4493, 0.529, 0.8269], ["Si", 0.4071, 0.3464, 0.3004], ["O", 0.5038, 0.4954, 0.3312], ["Mg", 0.242, 0.2347, 0.4017], ["O", 0.1309, 0.2434, 0.5693], ["O", 0.49, 0.3173, 0.6598], ["Si", 0.4264, 0.8648, 0.3034], ["Si", 0.9441, 0.3557, 0.6279], ["O", 0.7605, 0.6542, 0.7846], ["Si", 0.2596, 0.8047, 0.4029], ["O", 0.9577, 0.9897, 0.6455], ["Si", 0.4625, 0.2217, 0.8249], ["O", 0.6102, 0.6051, 0.5036], ["Mg", 0.2782, 0.5384, 0.453], ["Mg", 0.5803, 0.7028, 0.3209], ["Mg", 0.6222, 0.411, 0.4949], ["O", 0.4097, 0.3854, 0.2383], ["O", 0.4432, 0.1171, 0.5978], ["O", 0.0269, 0.0639, 0.2774], ["O", 0.541, 0.5143, 0.7323], ["O", 0.2572, 0.285, 0.3234], ["Mg", 0.8348, 0.806, 0.8326], ["O", 0.2879, 0.3811, 0.757], ["Mg", 0.7377, 0.6838, 0.4464], ["O", 0.2257, 0.6144, 0.8222], ["O", 0.0656, 0.1975, 0.8304], ["Mg", 0.62, 0.5347, 0.8409], ["O", 0.2903, 0.7079, 0.4373], ["O", 0.7998, 0.4237, 0.7459], ["Si", 0.9828, 0.3971, 0.4203], ["O", 0.151, 0.9464, 0.6862], ["O", 0.7869, 0.5906, 0.684], ["Si", 0.7137, 0.1014, 0.6768], ["O", 0.2311, 0.1503, 0.4791], ["O", 0.0603, 0.0655, 0.7437], ["O", 0.9711, 0.8478, 0.3289], ["Si", 0.3697, 0.9337, 0.8533], ["Mg", 0.7744, 0.8695, 0.6387], ["O", 0.0567, 0.3298, 0.6554], ["Si", 0.0023, 0.0562, 0.801], ["O", 0.9596, 0.4437, 0.8476], ["O", 0.811, 0.5409, 0.5233], ["O", 0.3147, 0.868, 0.5605], ["Si", 0.3125, 0.0797, 0.4556], ["Si", 0.5155, 0.2825, 0.6011], ["Mg", 0.0137, 0.2758, 0.5216], ["Mg", 0.4066, 0.0884, 0.3422], ["O", 0.0421, 0.5601, 0.2743], ["Mg", 0.9618, 0.2703, 0.8604], ["O", 0.6061, 0.6804, 0.3964], ["Si", 0.0898, 0.013, 0.3241], ["Mg", 0.1861, 0.0364, 0.8789], ["O", 0.041, 0.4451, 0.362], ["O", 0.0216, 0.9504, 0.8374], ["O", 0.4892, 0.6796, 0.5816], ["O", 0.0789, 0.6812, 0.5223], ["Si", 0.9424, 0.6136, 0.4862], ["O", 0.6194, 0.4663, 0.4181], ["Mg", 0.0456, 0.8491, 0.3998], ["O", 0.5924, 0.9508, 0.7692], ["O", 0.958, 0.3828, 0.5666], ["O", 0.6785, 0.2691, 0.4809], ["O", 0.0903, 0.3792, 0.4558], ["O", 0.1313, 0.6448, 0.911], ["O", 0.7821, 0.1777, 0.8252], ["Si", 0.6883, 0.1785, 0.4337], ["O", 0.9456, 0.5036, 0.4472], ["Si", 0.6852, 0.0035, 0.5119], ["Mg", 0.5659, 0.8176, 0.7137], ["O", 0.6586, 0.9492, 0.6568], ["O", 0.0899, 0.057, 0.3844], ["H", 0.4856, 0.3925, 0.2192], ["H", 0.2847, 0.4393, 0.2346], ["H", 0.676, 0.8528, 0.2487], ["H", 0.9546, 0.6842, 0.225], ["H", 0.3129, 0.6699, 0.84], ["H", 0.1654, 0.7404, 0.9011], ["H", 0.7174, 0.7012, 0.9213], ["H", 0.4507, 0.8481, 0.9131]]}, "definitions": "The barrier for holes is the channel's valence edge less the insulator's, and that for electrons is the insulator's conduction edge less the channel's. By our own rule, the glass's valence edge passes over one filled level for every 20 anions, which in oxides usually puts it 0.2 to 0.7 eV under the highest, and with nitrogen can put it further. Its conduction edge passes over up to as many empty levels that are spread over fewer than ten atoms.", "run_times": ["r²SCAN and HSE06 on the channel in our DFT code, 2 runs (3 to 12 atoms): 24 to 45 s each on 16 vCPUs (AMD EPYC, Intel Xeon).", "melt, quench and vibrations of the glass with PET-MAD, 6 runs (120 atoms): 3,242 to 4,259 s each on 4 vCPUs (AMD EPYC).", "r²SCAN relaxation of the glass in our DFT code, 6 runs (120 atoms): 161 to 710 s each on 16 vCPUs (Intel Xeon).", "levels of the glass in our DFT code, once with HSE06 and twice with dielectric-dependent PBE0, 6 runs (120 atoms): 285 to 844 s each on 16 vCPUs (AMD EPYC, Intel Xeon).", "melt and quench of the film with PET-MAD, 16 runs (157 atoms): 1,236 to 3,500 s each on 4 vCPUs (AMD EPYC, Intel Xeon).", "relaxation of the sheet on the film with PET-MAD and D3, 16 runs (193 atoms): 312 to 792 s each on 4 vCPUs (AMD EPYC, Intel Xeon).", "r²SCAN+rVV10 relaxation of the stack in our DFT code, 16 runs (193 atoms): 72 to 167 s each on 16 vCPUs (AMD EPYC, Intel Xeon)."]}